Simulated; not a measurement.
{"formula": "Sc3O2F5", "space_group": "Pnma", "property": "spin–orbit splittings at the band edges", "method": {"name": "r²SCAN with spin–orbit coupling", "program": "dft", "known_error": "In our tests on 11 semiconductors with no atom heavier than tellurium, r²SCAN's split-off energies were typically 5% under the measured ones (in Carrier and Wei, arXiv:cond-mat/0403409), while its gaps are usually too narrow, and its spin splittings have had only one test against measurement (Sakano et al., arXiv:1205.3005)."}, "notes": ["The bands, and so the gap, were made self-consistent with spin–orbit coupling, with no atom moved.", "The crystal has an inversion, which with time reversal keeps every level twofold, so no band's spins are split.", "Coordinates of k are in the reciprocal axes of the conventional cell.", "The remaining notes are on the crystal's structure and ground state.", "The gap of a halide in r²SCAN is typically 25 to 35% too narrow, by our tests."], "values": {"r²SCAN_gap_without_the_coupling_eV": 5.39, "r²SCAN_gap_with_the_coupling_eV": 5.39, "valence_top_at": "Γ", "conduction_bottom_at": "near k = (0, 0, 0.42)", "valence_spin_splitting_meV": 0, "valence_spin_splitting_coefficient_α_eV_Å": 0, "conduction_spin_splitting_meV": 0, "conduction_spin_splitting_coefficient_α_eV_Å": 0}, "structure": {"cell": {"a": 5.263, "b": 16.363, "c": 4.972}, "sites": [["Sc", "4c", 0.2359, 0.25, 0.0466], ["Sc", "8d", 0.1672, 0.097, 0.4578], ["O", "8d", 0.0408, 0.6691, 0.7991], ["F", "4c", 0.0983, 0.25, 0.6537], ["F", "8d", 0.1215, 0.5159, 0.7155], ["F", "8d", 0.1642, 0.6225, 0.3189]], "relaxed_in": "r²SCAN", "starting_structure": "a guess, made by putting other elements into another crystal's structure, and relaxing or resizing it with learned potentials"}, "ground_state": {"method": "r²SCAN", "program": "dft", "energy_above_hull_meV_per_atom": 3, "magnetic_order": "none"}, "notes_on_the_results": {"notes": ["Without the coupling, neither edge is a threefold level that lies clear of the other bands, so no split-off energy is given."]}, "run_times": {"this_property": ["r²SCAN+SOC single point with band energies (40 atoms, 24 k-points, with a search for the band edges over many further k-points): 31 s on 16 vCPUs (AMD EPYC)."]}}